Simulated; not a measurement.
{"formula": "Rb2KF6", "space_group": "Amm2", "property": "magnetic ground state among collinear orders", "method": {"name": "r²SCAN", "program": "dft", "known_error": "On insulators without a U in our tests, it told rightly whether a magnet has a net moment or is an antiferromagnet in 124 of 135, missed measured ordered moments by 0.4 μB on average, and gave an order to 9 of 22 that really have none. Its competing phases and elements may have used any of our builds. Put on one zero, their energies agreed within 0.13 meV per atom in nine of ten, but about one magnetic run in fifty ended in another state."}, "notes": ["The moments are spins alone, and a site's is that within a sphere whose radius is about 0.4 of its atom's shortest bond.", "A label such as F3 counts that element's sites, in the structure's order.", "Where the moments lie on non-metals, the gap in r²SCAN can be far narrower than a hybrid functional's."], "structure": {"cell": {"a": 3.698, "b": 13.615, "c": 7.071}, "sites": [["Rb", "4d", 0, 0.1643, 0], ["K", "2a", 0, 0, 0.5003], ["F", "4e", 0.5, 0.072, 0.254], ["F", "4e", 0.5, 0.0881, 0.7289], ["F", "4e", 0.5, 0.2322, 0.7283]], "relaxed_in": "r²SCAN", "starting_structure": "a calculated one from the Alexandria database"}, "values": {"magnetic_order": "antiferromagnetic", "kind_of_order_is_decided_in_this_method": true, "net_moment_μB_per_formula_unit": 0.0, "site_moments_μB": {"F3": [0.45, -0.45], "F1": [0.47, -0.47], "F2": [0.46, -0.46]}, "list_of_orders": [{"order": "the ground state's order (spins opposed in all of the F2–F2 pairs at 2.40 Å, all of the F1–F3 pairs at 2.67 Å, half of the F1–F2 pairs at 3.36 Å and none of the F3–F3 pairs at 3.70 Å)", "energy_meV_per_magnetic_atom": -21}, {"order": "spins opposed in all of the F2–F2 pairs at 2.40 Å, half of the F1–F3 pairs at 2.67 Å, half of the F1–F2 pairs at 3.36 Å and none of the F3–F3 pairs at 3.70 Å", "energy_meV_per_magnetic_atom": -17.1}, {"order": "spins opposed in none of the F2–F2 pairs at 2.40 Å, none of the F1–F3 pairs at 2.67 Å, all of the F1–F2 pairs at 3.36 Å and all of the F3–F3 pairs at 3.70 Å", "energy_meV_per_magnetic_atom": 0.0}, {"order": "parallel spins", "energy_meV_per_magnetic_atom": 0}]}, "ground_state": {"method": "r²SCAN", "program": "dft", "energy_above_hull_meV_per_atom": 44}, "notes_on_the_results": {"notes": ["By their coarse meshes of k-points, the list's energies can be several meV off. The list's structure is the one to which the ground state's order relaxed, which favours that order. Once they have relaxed too, others can lie far closer to it.", "The crystal's relaxation began in space group Cmmm with 9 atoms in the primitive cell, and didn't keep that symmetry.", "Spins are parallel out to 1.96 Å, and opposed in all of the F2–F2 pairs at 2.40 Å and in all of the F1–F3 pairs at 2.67 Å. The spins form (0 1 −1) layers 0.9 to 1.4 Å apart, two up and two down.", "This is the lowest state found from 54 collinear starts. The list's distances and energies, per F, are from rougher runs with fewer k-points, on one structure close to the final one. With the two compared states relaxed and with the full k-points, this state lies 14.0 meV per F below parallel spins. The list leaves out further states.", "Parallel spins end 90 meV per F lower from a later start than from their first one, which may come from another structure, other moments or another filling of the orbitals."]}}